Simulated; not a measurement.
{"formula": "ZrTa4Mo5", "space_group": "P4/mmm", "property": "electric field gradients and quadrupole couplings", "method": {"name": "r²SCAN", "program": "dft", "known_error": "In our tests on 74 crystals, 83 quadrupole couplings of various elements lay typically 10% from the measured ones, and within 25% four times in five, though small ones can be far off."}, "notes": ["The gradients are for atoms at rest. Vzz is the tensor's principal value of largest size. A coupling is the size of eQVzz/h, for the isotope's tabulated quadrupole moment Q (Stone, IAEA, INDC(NDS)-0833, 2021). A site's number counts its element's sites in the structure's order.", "Spin–orbit coupling is left out, which can move the gradients at and beside Ta. In our tests it moved some heavy elements' by next to nothing, and Bi's in Bi₂Se₃ by over half."], "caution": "Some of these results are doubtful; see the notes after them.", "structure": {"cell": {"a": 3.231, "c": 16.283}, "sites": [["Zr", "1a", 0, 0, 0], ["Ta", "2g", 0, 0, 0.204], ["Ta", "2g", 0, 0, 0.4017], ["Mo", "1d", 0.5, 0.5, 0.5], ["Mo", "2h", 0.5, 0.5, 0.108], ["Mo", "2h", 0.5, 0.5, 0.3032]], "relaxed_in": "r²SCAN", "starting_structure": "a calculated one from the Alexandria database"}, "values": {"sites": {"Zr": {"Vzz_1e21_V_per_m2": -2.93, "asymmetry": 0.0, "isotope": "91Zr", "quadrupole_coupling_size_MHz": 12.4, "highest_NQR_line_MHz": 3.73}, "Ta1": {"Vzz_1e21_V_per_m2": null}, "Ta2": {"Vzz_1e21_V_per_m2": null}, "Mo1": {"Vzz_1e21_V_per_m2": -0.32, "asymmetry": 0.0, "Vzz_axis": "along c", "isotope": "95Mo", "quadrupole_coupling_size_MHz": 0.173, "highest_NQR_line_MHz": 0.052}, "Mo2": {"Vzz_1e21_V_per_m2": 2.3, "asymmetry": 0.0, "Vzz_axis": "along c", "isotope": "95Mo", "quadrupole_coupling_size_MHz": 1.22, "highest_NQR_line_MHz": 0.367}, "Mo3": {"Vzz_1e21_V_per_m2": -0.82, "asymmetry": 0.0, "Vzz_axis": "along c", "isotope": "95Mo", "quadrupole_coupling_size_MHz": 0.438, "highest_NQR_line_MHz": 0.132}}}, "ground_state": {"method": "r²SCAN", "program": "dft", "energy_above_hull_meV_per_atom": 52, "magnetic_order": "none"}, "notes_on_the_results": {"notes": ["In 10²¹ V/m², Vzz comes out as +1.32 (asymmetry 0.00) at Ta1 and −0.87 (asymmetry 0.00) at Ta2. That isn't given as a value, since it changes much with the k-points.", "At Mo1, a coarser mesh of k-points changes the gradient by 21%.", "At Mo3, a coarser mesh of k-points changes the gradient by 9%.", "By Löwdin's projections, Mo1's d orbitals hold 5.40 electrons, and dxy + dx²−y² − (dxz + dyz)/2 − dz² is −0.01, with z along the axis of Vzz; Mo2's d orbitals hold 5.44 electrons, and dxy + dx²−y² − (dxz + dyz)/2 − dz² is +0.02, with z along the axis of Vzz; Mo3's d orbitals hold 5.39 electrons, and dxy + dx²−y² − (dxz + dyz)/2 − dz² is −0.01, with z along the axis of Vzz. These counts move charge from anions to cations, so they compare only between sites with like neighbours, and to about 0.03 electron. A positive imbalance makes Vzz more positive, but uneven p orbitals, which aren't counted, often outweigh it.", "At Zr, a coarser mesh of k-points may change the gradient by up to a quarter, or by 0.04 × 10²¹ V/m² where it is small."]}, "run_times": {"this_property": ["r²SCAN single point with electric field gradients, 2 runs (10 atoms): 11 s (1,176 k-points) and 18 s (2,352 k-points) on 16 vCPUs (AMD EPYC).", "r²SCAN single point (10 atoms, 484 k-points): 20 s on 4 vCPUs (AMD EPYC).", "Together these used 9.1 vCPU-minutes."]}}